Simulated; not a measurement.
{"formula": "CsHg(NO3)Cl2", "space_group": "P6_3/mmc", "property": "relaxed structure and formation energy", "method": {"name": "r²SCAN", "program": "dft", "known_error": "On oxides and halides in our tests, it missed measured formation enthalpies by 0.07 eV per atom and volumes by 1% on average. Its competing phases and elements may have used one too. Put on one zero, their energies agreed within 0.13 meV per atom in nine of ten, but about one magnetic run in fifty ended in another state."}, "notes": ["A learned potential took the relaxation's first steps, and DFT finished it. No distortion of lower symmetry was looked for, except any that an order of spins or orbitals brings, so the crystal may be unstable against one.", "The values with spin–orbit coupling rest on a further run, with no atom moved. All the others leave it out.", "The hull is built from a list of measured and predicted phases of these elements, in the same method. Most of those were relaxed by a learned potential and then loosely by DFT, which in a few left the potential's cell as it was.", "Our list of phases has no other structure of this formula, so none was compared.", "The gap in r²SCAN is typically 20 to 30% too narrow, by our tests."], "structure": {"cell": {"a": 5.934, "c": 11.501}, "sites": [["Cs", "2a", 0, 0, 0], ["Hg", "2c", "1/3", "2/3", 0.25], ["N", "2d", "1/3", "2/3", 0.75], ["Cl", "4f", "1/3", "2/3", 0.0494], ["O", "6h", 0.7889, 0.5778, 0.25]], "relaxed_in": "r²SCAN", "before_relaxation": {"source": "a calculated one from the Open Quantum Materials Database", "space_group": "P6_3/mmc", "cell": {"a": 5.868, "c": 11.325}, "sites": [["Cs", "2a", 0, 0, 0], ["Hg", "2c", "1/3", "2/3", 0.25], ["N", "2d", "1/3", "2/3", 0.75], ["Cl", "4f", "1/3", "2/3", 0.0447], ["O", "6h", 0.7918, 0.5836, 0.25]]}}, "values": {"formation_energy_eV_per_atom": -0.976, "energy_above_hull_meV_per_atom": 0, "cohesive_energy_eV_per_atom": 3.11, "band_gap_eV": 3.46, "gap_is_direct": true, "least_direct_gap_eV": 3.46, "density_g_per_cm3": 4.42, "volume_Å3_per_atom": 21.92, "magnetic_order": "none", "formation_energy_with_spin_orbit_eV_per_atom": -0.975, "band_gap_with_spin_orbit_eV": 3.46, "least_direct_gap_with_spin_orbit_eV": 3.46, "dimensions_of_bonding": 3, "is_polar": false, "nearest_neighbours_Å": {"N–O": 1.26, "Hg–Cl": 2.31, "Cs–Cl": 3.47}, "neighbours": {"Cs": "6 Cl at 3.47 Å and 6 O at 3.60 Å [CsCl₆O₆ icosahedron]", "Hg": "2 Cl at 2.31 Å (180° apart)", "N": "3 O at 1.26 Å", "Cl": "1 Hg at 2.31 Å and 3 Cs at 3.47 Å", "O": "1 N at 1.26 Å and 2 Cs at 3.60 Å"}, "lowest_mixture_of_other_formulas": [{"formula": "CsNO3", "space_group": "P3_1", "share_of_atoms": 0.625, "formation_energy_eV_per_atom": -1.072}, {"formula": "HgCl2", "space_group": "Pnma", "share_of_atoms": 0.375, "formation_energy_eV_per_atom": -0.796, "structure_is_from": "the Materials Project"}], "energy_above_that_mixture_meV_per_atom": -8}, "measured": ["Measured: band gap 3.1 eV."], "notes_on_the_results": {"notes": ["The formation energy is relative to bcc Cs, solid Hg, N₂ molecules, Cl₂ molecules and O₂ molecules.", "No moments survive from a start with parallel spins.", "The band gap is direct, at Γ."]}, "run_times": {"relaxation_and_ground_state": ["r²SCAN single point, 2 runs (16 atoms, 32 k-points): 10 s and 17 s (spin-polarised) on 4 vCPUs (AMD EPYC).", "r²SCAN relaxation (16 atoms, 32 k-points, 8 steps): 24 s on 4 vCPUs (AMD EPYC).", "r²SCAN relaxation (16 atoms, 196 k-points, 2 steps): 12 s on 16 vCPUs (AMD EPYC).", "r²SCAN single point with band energies (16 atoms, 32 k-points, bands at 39 k-points): 9 s on 16 vCPUs (Intel Xeon).", "r²SCAN single point with band energies (16 atoms, 32 k-points, bands at 3 k-points): 8 s on 4 vCPUs (AMD EPYC).", "r²SCAN+SOC single point with band energies (16 atoms, 32 k-points, bands at 6 k-points): 12 s on 16 vCPUs (AMD EPYC).", "Together these used 13 vCPU-minutes."]}}